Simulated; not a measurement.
{"formula": "V5Ge2Si", "space_group": "I4/mcm", "property": "altermagnetism and spin splitting", "method": {"name": "r²SCAN", "program": "dft", "known_error": "Its classing of a given order agreed with a second analysis for all 137 antiferromagnets in our tests, and r²SCAN overstated the largest splitting by 40% in the one metal that we set against photoemission (Yang et al., arXiv:2405.12575)."}, "notes": ["A mean splitting is over a k-mesh with points where symmetry allows no splitting, which in our tests made it typically 5% too low, and can hide most of a small one.", "The search can miss an order that alternates from cell to cell, which would be no altermagnet. In our tests on 166 altermagnets that such a search had put below all other sorts of order, a missed one cut that lead by over 25% in a quarter of them, and lay below the altermagnet in two."], "caution": "The crystal's structure or ground state is in some doubt; see the notes after the results.", "values": {"is_altermagnet": true, "largest_spin_moment_within_a_sphere_μB": 0.77, "wave_type": "g", "mean_splitting_in_the_top_1_eV_of_filled_states_eV": 0.013, "mean_splitting_in_the_bottom_1_eV_of_empty_states_eV": 0.017, "largest_splitting_in_those_filled_states_eV": 0.13, "largest_spin_polarisation_of_a_current_percent": 0, "is_clearly_below_other_sorts_of_order": null, "best_other_order_less_best_altermagnet_meV_per_magnetic_atom": 6.4}, "structure": {"cell": {"a": 9.516, "c": 4.745}, "sites": [["V", "4b", 0, 0.5, 0.25], ["V", "16k", 0.0744, 0.2219, 0], ["Ge", "8h", 0.1657, 0.6657, 0], ["Si", "4a", 0, 0, 0.25]], "relaxed_in": "r²SCAN", "starting_structure": "a guess, made by putting other elements into another crystal's structure, and relaxing or resizing it with learned potentials"}, "ground_state": {"method": "r²SCAN", "program": "dft", "energy_above_hull_meV_per_atom": 0, "magnetic_order": "antiferromagnetic"}, "notes_on_the_results": {"notes": ["In the calculated order, spins are opposed in all of the V2–V2 pairs at 2.74 Å and in all at 2.76 Å. An element's sites are numbered as they come in the structure. The real crystal's pattern can be another.", "It is an altermagnet, of g-wave type. No translation or inversion takes one spin's atoms to the other's, but a twofold rotation does. So the two spins' bands are split, with a sign that changes across four surfaces through Γ. Of the orders that were searched, the best that isn't an altermagnet lies 6.4 meV per V higher.", "The splittings leave out spin–orbit coupling, and are between each band and the same band of the other spin at its k-point. The largest splitting found in the top 1 eV of the filled states is 0.13 eV, between −0.15 and −0.02 eV from the Fermi level, at a point near k = (0.43, 0.14, 0). Bands are paired in order of energy, which understates a splitting where they cross. By its symmetry, a current is unpolarised in every direction. Here k is in the reciprocal axes of the conventional cell.", "The remaining notes are on the crystal's structure and ground state.", "DFT often gives a metal weak moments that the real one lacks, so this one's may not be real."]}}